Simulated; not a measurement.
{"material": "amorphous SiO₂/largely crystalline HfO₂ with an oxide layer of 50% In and 50% Nd", "family": "dipole layers between amorphous silica and largely crystalline hafnia", "design": {"dopant": "Nd", "codopant": "In", "share": 50}, "added_cations_1e14_per_cm2": {"In": 3.63, "Nd": 3.63}, "method": "Learned potentials made this structure. NEP89 quenched the two films, and PET-MAD relaxed them, and then, with every mass set to 25 u, melted the middle of the stack at 5000 K, held it at 3200 K for 4.5 ps, cooled it to 1400 K in 9 ps and then to 100 K, and relaxed it. r²SCAN in our DFT code at 500 eV (PAW, Γ point, dipole correction) then relaxed it for up to 12 steps, towards 0.12 eV/Å. Atoms tagged 0 stayed where the potentials put them, and those tagged 2 moved as one body. The undoped stacks' and crystalline oxides' values were calculated beforehand in our DFT code, with the same PAW files. A threshold shift is the vacuum step of a blank, which is the same stack with a layer of HfO₂, less this stack's. The learned potential is poor for open 4f shells, so it melted La in place of Nd, and only the DFT relaxation tells the two apart. There Nd is trivalent, with its 4f electrons held in the core, so their levels are left out of the gap.", "check_against_measurements": "This method missed its check: for six elements, differences between mean shifts were 0.32 V off, where 0.25 was allowed and predicting no change gives 0.44. That supports a large change's direction, and not its size. The other quantities are unchecked. No measured shift was compared for In. No measured shift was compared for Nd.", "limits": "There is no silicon channel, gate metal or fixed charge, and the layer was put at the interface by hand. The potentials have no explicit long-range electrostatics. PET-MAD's energies favour large dipoles more than r²SCAN's do, so it probably exaggerates differences between layers. The slab's free faces can set its gap. The melt's height is fixed by an assumed volume for each oxide, which the added thickness mostly repeats.", "note": "This is one small glass. Its step scatters from glass to glass by 0.6 to 1.2 V, depending on the layer, so only the mean of many is a prediction. A state's shares are as our DFT code divides it among the atoms, and another division would give other shares.", "caution": "Some of these results are doubtful; see the notes after them.", "zero_of_the_shifts": "The blank only adds HfO₂ to HfO₂, which should shift nothing, yet its vacuum step lies 0.26 ± 0.05 V from that of the stack with no layer, for an unknown cause. So the zero of these shifts is unsure by about that much, and those from the blank were mostly more negative than the measured ones.", "threshold_shift_of_all_cells_V": {"mean": -0.443, "standard_error": 0.072, "cells": 127, "mean_from_the_stack_with_no_layer": -0.181}, "r2SCAN": {"vacuum_step_hafnia_less_silica_eV": -1.742, "slab_gap_eV": 3.009, "highest_filled_state_shares": {"Si": 0.01, "O": 0.93, "Hf": 0.0, "In": 0.02, "Nd": 0.03}, "lowest_empty_state_shares": {"Si": 0.01, "O": 0.53, "Hf": 0.09, "In": 0.36, "Nd": 0.01}, "threshold_shift_V": 0.215, "largest_force_left_eV_per_angstrom": 0.937, "dopants": {"In": {"effective_coordination_number": 4.57, "oxygen_bond_angstrom": 2.128, "share_of_its_oxygens_on_Si": 0.22, "share_of_its_oxygens_on_Hf": 0.78}, "Nd": {"effective_coordination_number": 4.38, "oxygen_bond_angstrom": 2.323, "share_of_its_oxygens_on_Si": 0.61, "share_of_its_oxygens_on_Hf": 0.44}}, "Si_O_Si_bridges": 40, "oxygens_on_one_Si": 16, "O_O_bonds": 0}, "structure_from_the_learned_potentials": {"cell_angstrom": [10.5, 10.5, 30.0], "elements": "Si Si O O Si O Si O Si Si O O O O O O Si O O Si O O Si O O O O O Si O O O O Si O O Si Si O O Si O Si Si O O Si Si O O O O O O Si O O O O O O O Si O O Si O Si Si O O Si O O O Hf Hf O Hf Hf O Hf Hf O O O O O O Hf O O O O O O O O O Hf Hf O O O Hf Hf O O O Hf O O O O Hf O Hf O O Hf Hf O Hf Hf Hf Hf O O O O O Hf O Hf O O O O O Hf O O O Hf In O O O O Nd O Nd O O In O In In O Nd Nd O O O", "tags": "10101111000111100010000110110000000110011110001110101001110001100001000111221222111212212211122122212112111212222121112212112121112222112121112211111111111111111111", "positions_angstrom": [[9.991, 2.3, 12.554], [3.743, 7.962, 6.526], [2.618, 0.955, 17.572], [6.683, 7.696, 8.421], [2.265, 5.853, 15.959], [1.271, 7.804, 9.876], [5.681, 9.722, 12.54], [2.691, 5.608, 9.619], [7.82, 4.75, 7.579], [2.595, 2.684, 7.856], [5.491, 1.182, 6.693], [0.635, 10.271, 9.779], [4.082, 6.814, 12.452], [4.279, 1.525, 10.853], [5.618, 9.901, 10.913], [7.615, 5.301, 9.098], [2.109, 6.927, 8.836], [10.08, 1.79, 8.692], [6.264, 6.556, 10.886], [6.416, 6.373, 9.306], [4.412, 10.348, 8.655], [3.906, 3.559, 8.175], [4.159, 0.345, 7.118], [8.35, 5.83, 15.247], [4.257, 9.654, 13.358], [9.396, 4.462, 7.416], [7.582, 2.264, 14.599], [5.951, 2.812, 12.497], [6.806, 7.455, 6.81], [1.114, 6.364, 7.704], [6.284, 1.548, 9.189], [2.072, 2.208, 9.292], [2.573, 7.153, 5.674], [4.028, 4.717, 9.296], [5.128, 5.672, 8.643], [0.399, 2.105, 11.197], [10.425, 8.762, 9.788], [6.64, 1.864, 7.624], [7.368, 5.939, 6.554], [1.925, 4.559, 15.09], [8.19, 1.623, 15.977], [8.421, 2.121, 12.129], [6.784, 6.134, 15.05], [9.496, 8.738, 6.882], [3.752, 9.564, 6.226], [1.523, 3.654, 7.182], [4.496, 2.843, 11.779], [0.703, 1.405, 9.783], [4.449, 4.13, 10.74], [0.493, 5.216, 5.486], [6.484, 5.9, 13.441], [6.892, 3.44, 7.347], [9.77, 2.014, 16.108], [9.544, 8.254, 8.443], [1.056, 6.641, 6.112], [10.315, 3.791, 13.112], [9.514, 8.516, 11.058], [6.651, 0.351, 13.136], [3.296, 7.754, 8.091], [2.926, 1.389, 6.965], [8.011, 1.134, 7.226], [6.409, 8.283, 12.722], [7.135, 1.892, 13.08], [10.473, 7.84, 5.929], [5.292, 7.533, 6.194], [9.605, 1.288, 7.198], [10.063, 10.273, 6.816], [5.168, 0.577, 9.897], [0.107, 3.94, 6.478], [7.954, 8.522, 6.339], [10.096, 2.412, 6.09], [5.678, 6.852, 12.369], [0.553, 2.398, 20.803], [8.594, 7.68, 18.834], [1.929, 4.062, 22.697], [8.649, 0.561, 24.078], [1.968, 9.548, 18.171], [4.647, 7.567, 22.503], [3.402, 0.563, 24.088], [6.063, 2.313, 22.978], [8.297, 0.33, 19.118], [4.729, 7.278, 16.677], [10.458, 10.307, 15.032], [9.9, 4.065, 22.492], [3.435, 9.264, 19.729], [9.899, 0.564, 22.496], [4.698, 2.317, 24.454], [3.232, 3.775, 18.81], [4.648, 0.567, 22.5], [0.816, 5.813, 22.978], [7.326, 2.396, 17.109], [0.279, 9.476, 16.974], [8.573, 2.493, 20.418], [9.897, 7.564, 22.493], [1.928, 7.565, 22.698], [5.448, 1.063, 18.642], [9.946, 2.316, 24.452], [7.506, 9.314, 24.502], [7.506, 5.809, 24.507], [7.046, 2.152, 19.116], [6.063, 9.313, 22.98], [5.641, 7.216, 18.519], [3.396, 6.077, 20.15], [2.256, 2.314, 24.514], [7.279, 5.891, 19.187], [4.627, 0.459, 20.335], [5.95, 5.965, 20.821], [2.257, 9.314, 24.513], [10.471, 9.31, 20.888], [3.401, 7.564, 24.09], [7.178, 0.563, 22.687], [4.648, 4.071, 22.503], [1.928, 0.564, 22.7], [1.87, 9.76, 14.625], [0.815, 2.313, 22.982], [3.136, 1.726, 20.483], [4.664, 7.656, 20.342], [8.638, 5.863, 20.668], [9.947, 9.31, 24.453], [8.652, 7.56, 24.079], [9.768, 4.13, 20.251], [7.505, 2.311, 24.501], [9.796, 0.72, 20.437], [10.052, 7.455, 20.309], [0.814, 9.313, 22.981], [1.914, 5.651, 18.866], [7.178, 4.063, 22.688], [8.252, 10.49, 16.028], [0.693, 3.932, 18.69], [1.186, 7.648, 19.029], [7.175, 7.561, 22.694], [3.401, 4.063, 24.089], [9.947, 5.811, 24.45], [8.651, 4.061, 24.077], [3.609, 8.964, 16.917], [8.716, 4.641, 18.459], [4.698, 5.814, 24.464], [6.16, 4.093, 18.908], [2.255, 5.814, 24.509], [1.908, 2.195, 19.071], [9.594, 8.793, 14.308], [0.688, 5.708, 20.695], [4.7, 9.316, 24.459], [6.061, 5.811, 22.986], [8.805, 9.39, 17.692], [1.09, 6.919, 12.968], [5.805, 9.288, 20.88], [5.736, 5.322, 16.008], [3.357, 5.768, 17.245], [9.232, 7.271, 12.877], [0.734, 0.465, 19.107], [9.893, 4.371, 16.24], [10.364, 1.111, 13.563], [6.292, 7.652, 15.514], [4.582, 4.132, 20.383], [3.128, 6.989, 15.172], [3.601, 0.062, 15.401], [2.684, 8.14, 13.42], [0.952, 6.074, 16.904], [1.908, 4.732, 12.637], [4.807, 3.249, 16.798], [3.333, 3.037, 12.83], [4.716, 1.652, 15.424], [5.825, 2.249, 20.864]]}, "structure_after_r2SCAN": {"cell_angstrom": [10.5, 10.5, 30.0], "elements": "Si Si O O Si O Si O Si Si O O O O O O Si O O Si O O Si O O O O O Si O O O O Si O O Si Si O O Si O Si Si O O Si Si O O O O O O Si O O O O O O O Si O O Si O Si Si O O Si O O O Hf Hf O Hf Hf O Hf Hf O O O O O O Hf O O O O O O O O O Hf Hf O O O Hf Hf O O O Hf O O O O Hf O Hf O O Hf Hf O Hf Hf Hf Hf O O O O O Hf O Hf O O O O O Hf O O O Hf In O O O O Nd O Nd O O In O In In O Nd Nd O O O", "tags": "10101111000111100010000110110000000110011110001110101001110001100001000111221222111212212211122122212112111212222121112212112121112222112121112211111111111111111111", "positions_angstrom": [[10.218, 2.687, 12.463], [3.743, 7.962, 6.526], [2.642, 1.484, 17.342], [6.683, 7.696, 8.421], [2.758, 6.294, 15.859], [1.281, 7.793, 9.882], [5.979, 9.927, 12.502], [2.703, 5.624, 9.631], [7.82, 4.75, 7.579], [2.595, 2.684, 7.856], [5.491, 1.182, 6.693], [0.694, 10.24, 9.686], [4.179, 7.084, 12.347], [4.255, 1.517, 10.814], [5.764, 9.984, 10.88], [7.615, 5.301, 9.098], [2.109, 6.927, 8.836], [10.08, 1.79, 8.692], [6.301, 6.565, 10.887], [6.416, 6.373, 9.306], [4.412, 10.348, 8.655], [3.906, 3.559, 8.175], [4.159, 0.345, 7.118], [8.54, 6.403, 14.997], [4.564, 9.979, 13.336], [9.396, 4.462, 7.416], [7.628, 2.662, 14.445], [6.025, 2.877, 12.291], [6.806, 7.455, 6.81], [1.114, 6.364, 7.704], [6.284, 1.548, 9.189], [2.072, 2.208, 9.292], [2.573, 7.153, 5.674], [4.028, 4.717, 9.296], [5.128, 5.672, 8.643], [0.446, 1.934, 11.209], [10.443, 8.762, 9.763], [6.64, 1.864, 7.624], [7.368, 5.939, 6.554], [3.004, 4.928, 15.086], [8.307, 2.231, 15.856], [8.622, 2.61, 12.102], [6.941, 6.635, 15.005], [9.496, 8.738, 6.882], [3.752, 9.564, 6.226], [1.523, 3.654, 7.182], [4.501, 2.8, 11.756], [0.718, 1.372, 9.761], [4.322, 4.152, 10.792], [0.493, 5.216, 5.486], [6.384, 6.107, 13.534], [6.892, 3.44, 7.347], [9.738, 2.949, 16.133], [9.544, 8.254, 8.443], [1.056, 6.641, 6.112], [10.78, 4.209, 12.655], [9.558, 8.516, 11.043], [7.027, 0.565, 12.952], [3.296, 7.754, 8.091], [2.926, 1.389, 6.965], [8.011, 1.134, 7.226], [6.592, 8.429, 12.655], [7.318, 2.169, 12.947], [10.473, 7.84, 5.929], [5.292, 7.533, 6.194], [9.605, 1.288, 7.198], [10.063, 10.273, 6.816], [5.177, 0.584, 9.878], [0.107, 3.94, 6.478], [7.954, 8.522, 6.339], [10.096, 2.412, 6.09], [5.787, 7.045, 12.341], [0.636, 2.892, 20.635], [8.724, 8.145, 18.62], [1.996, 4.55, 22.532], [8.715, 1.049, 23.914], [2.102, 10.076, 17.954], [4.714, 8.055, 22.338], [3.468, 1.051, 23.923], [6.129, 2.8, 22.813], [8.412, 0.811, 18.951], [4.962, 7.978, 16.608], [10.582, 10.607, 14.84], [9.966, 4.553, 22.328], [3.468, 9.742, 19.584], [9.965, 1.052, 22.332], [4.764, 2.804, 24.29], [3.311, 4.261, 18.481], [4.714, 1.055, 22.336], [0.882, 6.301, 22.814], [7.277, 2.84, 16.954], [0.432, 9.923, 16.789], [8.654, 2.978, 20.239], [9.963, 8.052, 22.329], [1.995, 8.053, 22.534], [5.563, 1.42, 18.528], [10.013, 2.804, 24.288], [7.573, 9.802, 24.338], [7.572, 6.297, 24.343], [7.108, 2.589, 18.96], [6.129, 9.801, 22.816], [5.796, 7.849, 18.467], [3.481, 6.508, 20.042], [2.322, 2.801, 24.349], [7.294, 6.391, 19.079], [4.662, 0.932, 20.187], [6.012, 6.464, 20.683], [2.323, 9.802, 24.348], [10.571, 9.787, 20.712], [3.467, 8.051, 23.925], [7.244, 1.051, 22.522], [4.714, 4.558, 22.338], [1.994, 1.051, 22.535], [2.048, 10.174, 14.39], [0.882, 2.801, 22.817], [3.227, 2.298, 20.239], [4.71, 8.148, 20.213], [8.698, 6.378, 20.531], [10.014, 9.797, 24.288], [8.718, 8.047, 23.915], [9.823, 4.627, 20.135], [7.571, 2.798, 24.337], [9.907, 1.213, 20.264], [10.139, 7.939, 20.126], [0.881, 9.8, 22.817], [2.037, 6.151, 18.709], [7.245, 4.551, 22.523], [8.612, 11.111, 15.884], [0.746, 4.474, 18.549], [1.258, 8.077, 18.793], [7.241, 8.049, 22.53], [3.467, 4.551, 23.924], [10.013, 6.298, 24.285], [8.717, 4.548, 23.913], [3.78, 9.599, 16.764], [8.744, 5.143, 18.371], [4.764, 6.302, 24.3], [6.222, 4.559, 18.807], [2.321, 6.302, 24.344], [1.96, 2.717, 18.84], [9.791, 9.114, 14.084], [0.768, 6.208, 20.557], [4.766, 9.804, 24.294], [6.127, 6.299, 22.821], [8.942, 9.89, 17.524], [1.407, 7.118, 13.157], [5.852, 9.773, 20.734], [6.128, 5.898, 16.221], [3.642, 6.481, 17.263], [9.659, 7.33, 12.899], [0.848, 0.945, 18.947], [9.83, 5.077, 16.46], [10.433, 1.718, 13.741], [6.508, 8.19, 15.391], [4.614, 4.541, 20.193], [3.487, 7.525, 15.094], [3.704, 0.667, 15.114], [2.928, 8.521, 13.32], [1.298, 6.332, 16.58], [2.438, 5.024, 12.675], [4.918, 3.827, 16.573], [3.397, 2.994, 12.875], [4.93, 2.147, 15.259], [5.893, 2.71, 20.711]]}, "notes_on_the_results": {"known_limit": "Where our DFT code holds a lanthanide's 4f shell in the core, it uses pslibrary's PAW files with an added f projector. That projector was set by agreement with VASP, so a repeat in VASP isn't wholly independent. "}, "run_times": ["melt and quench of 2 cells with the learned potential PET-MAD, 64 runs (164 atoms): 2,757 to 4,960 s each on 4 vCPUs (AMD EPYC, Intel Xeon).", "r²SCAN relaxation in our DFT code, 127 runs (164 atoms): 118 to 1,465 s each on 16 vCPUs (AMD EPYC, Intel Xeon).", "HSE06 single point in our DFT code, 4 runs (164 atoms): 840 to 1,235 s each on 16 vCPUs (Intel Xeon)."]}